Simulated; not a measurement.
{"formula": "YTaPd6", "space_group": "P4/mmm", "property": "electric field gradients and quadrupole couplings", "method": {"name": "r²SCAN", "program": "our DFT code", "known_error": "In our tests on 74 crystals, 83 quadrupole couplings of various elements lay typically 10% from the measured ones, and within 25% four times in five, though small ones can be far off."}, "notes": ["The gradients are for atoms at rest. Vzz is the tensor's principal value of largest size. A coupling is the size of eQVzz/h, for the isotope's tabulated quadrupole moment Q (Stone, IAEA, INDC(NDS)-0833, 2021). A site's number counts its element's sites in the structure's order.", "Spin–orbit coupling is left out, which can move the gradients at and beside Ta. In our tests it moved some heavy elements' by next to nothing, and Bi's in Bi₂Se₃ by over half."], "caution": "Some of these results are doubtful; see the notes after them.", "structure": {"cell": {"a": 4.007, "c": 8.039}, "sites": [["Y", "1a", 0, 0, 0], ["Ta", "1b", 0, 0, 0.5], ["Pd", "1c", 0.5, 0.5, 0], ["Pd", "1d", 0.5, 0.5, 0.5], ["Pd", "4i", 0, 0.5, 0.2664]], "relaxed_in": "r²SCAN", "starting_structure": "a calculated one from the Alexandria database"}, "values": {"sites": {"Y": {"Vzz_1e21_V_per_m2": 0.61, "asymmetry": 0.0}, "Ta": {"Vzz_1e21_V_per_m2": -2.0, "asymmetry": 0.0, "isotope": "181Ta", "quadrupole_coupling_size_MHz": 153, "highest_NQR_line_MHz": 32.8}, "Pd1": {"Vzz_1e21_V_per_m2": -11.0, "asymmetry": 0.0, "Vzz_axis": "along c", "isotope": "105Pd", "quadrupole_coupling_size_MHz": 176, "highest_NQR_line_MHz": 52.8}, "Pd2": {"Vzz_1e21_V_per_m2": -7.72, "asymmetry": 0.0, "Vzz_axis": "along c", "isotope": "105Pd", "quadrupole_coupling_size_MHz": 123, "highest_NQR_line_MHz": 36.9}, "Pd3": {"Vzz_1e21_V_per_m2": -9.43, "asymmetry": 0.02, "Vzz_axis": "at right angles to c", "isotope": "105Pd", "quadrupole_coupling_size_MHz": 150, "highest_NQR_line_MHz": 45.1}}}, "ground_state": {"method": "r²SCAN", "program": "our DFT code", "energy_above_hull_meV_per_atom": 18, "magnetic_order": "none"}, "notes_on_the_results": {"notes": ["By Löwdin's projections, Pd1's d orbitals hold 9.34 electrons, and dxy + dx²−y² − (dxz + dyz)/2 − dz² is −0.01, with z along the axis of Vzz; Pd2's d orbitals hold 9.25 electrons, and dxy + dx²−y² − (dxz + dyz)/2 − dz² is −0.10, with z along the axis of Vzz; Pd3's d orbitals hold 9.28 electrons, and dxy + dx²−y² − (dxz + dyz)/2 − dz² is −0.06, with z along the axis of Vzz. These counts move charge from anions to cations, so they compare only between sites with like neighbours, and to about 0.03 electron. A positive imbalance makes Vzz more positive, but uneven p orbitals, which aren't counted, often outweigh it.", "The gradient at Pd1, Pd2 and Pd3 is what is left of large parts that cancel. In our repeats of gradients over 0.3 × 10²¹ V/m² that passed our other checks, our DFT code's and VASP's sizes differed by over a quarter at 3 of 36 sites of Pd and 12 of 55 of Pt.", "At Y and Ta, a coarser mesh of k-points may change the gradient by up to a quarter, or by 0.04 × 10²¹ V/m² where it is small."]}, "run_times": {"this_property": ["Our DFT code, r²SCAN single point with electric field gradients (8 atoms, 3,072 k-points): 18 s on 16 vCPUs (AMD EPYC).", "Our DFT code, r²SCAN single point with electric field gradients (8 atoms, 1,440 k-points): 29 s on 4 vCPUs (AMD EPYC).", "Our DFT code, r²SCAN single point (8 atoms, 648 k-points): 24 s on 4 vCPUs (AMD EPYC).", "Together these used 8.3 vCPU-minutes."]}}